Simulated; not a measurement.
{"formula": "V5Mo2Ir", "space_group": "I4/mmm", "property": "orbital make-up of the electronic states", "method": {"name": "r²SCAN, with Löwdin's projections of the states", "program": "our DFT code", "known_error": "In our tests on 61 crystals, our DFT code and VASP agreed within 0.05 eV on a centre and 1 point on a share nine times in ten, but another choice of orbitals often changes a share by 10 to 60% of itself, and typically moves a centre by 0.1 eV, or by 0.3 for an early metal's d and 0.7 for a metal's p."}, "notes": ["Our DFT code projects the states on free atoms' orbitals, made orthogonal by Löwdin's method, and our own script averages over energy, so counts and shares are approximate.", "A shell's centre is the mean energy of the middle 80% of its filled states, over all its element's atoms, and its marks are the means around their 10% and 90% points. Its count includes its share of the bonds, so a formally empty shell has one too.", "Energies are from the Fermi level, and states are counted down to −12 eV, or −17 for V 3d and Mo 4d. A shell may have gaps between its marks, so its centre is a mean and needn't be a level. Weight in a distant band can pull a mark far out, and the centre too.", "Densities of states are of both spins, and are converged to about 5%, except beside narrow peaks and in dips. Those at the Fermi level are averaged over about 0.1 eV, so beside a steep edge they take in its tail.", "The rest of the states lies in shells that aren't named, such as most elements' outer s, or in no orbital, as between the atoms. Most metals' empty p shells aren't projected on, so their neighbours' counts and shares take in part of that weight.", "These states are calculated without spin–orbit coupling, which would split Ir 5d."], "structure": {"cell": {"a": 6.038, "c": 6.052}, "sites": [["V", "2a", 0, 0, 0], ["V", "8f", 0.25, 0.25, 0.25], ["Mo", "4c", 0, 0.5, 0], ["Ir", "2b", 0, 0, 0.5]], "relaxed_in": "r²SCAN", "starting_structure": "a calculated one from the Alexandria database"}, "values": {"filled_shells": {"V 3d": {"electrons_per_atom": 3.9, "centre_eV": -1.86, "lower_mark_eV": -4.1, "upper_mark_eV": -0.5}, "Mo 4d": {"electrons_per_atom": 5.4, "centre_eV": -2.44, "lower_mark_eV": -4.5, "upper_mark_eV": -0.9}, "Ir 5d": {"electrons_per_atom": 7.8, "centre_eV": -4.11, "lower_mark_eV": -5.0, "upper_mark_eV": -2.2}}, "states_at_the_fermi_level_per_eV_per_atom": 0.47, "mean_states_per_eV_per_atom_in_ranges_from_the_fermi_level": {"−1.5 to 0 eV": 1.12, "−0.3 to 0 eV": 0.47, "0 to 0.3 eV": 0.6, "0 to 1.5 eV": 0.94}, "shares_at_the_fermi_level_percent": {"V 3d": 61, "Mo 4d": 17, "Ir 5d": 4, "the rest": 18}, "states_at_the_fermi_level_per_eV_per_atom_of_its_element": {"V 3d": 0.46, "Mo 4d": 0.33, "Ir 5d": 0.16}}, "ground_state": {"method": "r²SCAN", "program": "our DFT code", "energy_above_hull_meV_per_atom": 16, "magnetic_order": "none"}, "notes_on_the_results": {"notes": ["Within 1.5 eV of the Fermi level the density of states, per eV and atom and averaged over about 0.1 eV, is highest (1.61) at +1.00 eV. Within 1.5 eV of the Fermi level it is lowest (0.46) at −0.10 eV."]}, "run_times": {"this_property": ["Our DFT code, r²SCAN single point with density of states (8 atoms, 8×8×8 k-mesh, 15×15×15 k-mesh for the density of states): 14 s on 16 vCPUs (AMD EPYC)."]}}